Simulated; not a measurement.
{"formula": "BaZnGaF7", "space_group": "P2_1/c", "property": "point defect", "of": {"defect": "F vacancy", "site": ["F", "4e", 0.0152, 0.5209, 0.7254]}, "method": {"name": "r²SCAN supercell at one k-point, searched from several starting structures in PBEsol, corrected for its size, and set against HSE06's band edges", "program": "VASP 6.6.1, with our DFT code for the band edges and the permittivity, and pydefect 0.10.1 for the correction", "known_error": "Seven anion vacancies' levels were 0.6 eV from measured ones on average; formation energies were 0.5 eV off for Schottky and Frenkel pairs, nearly all in halides, and a like calculation of neutral oxygen vacancies was 0.8 eV off."}, "notes": ["The remaining notes are on the crystal's structure and ground state.", "The gap of a halide in r²SCAN is typically 25 to 35% too narrow, by our tests."], "caution": "Some of these results are doubtful; see the notes after them.", "values": {"host_band_gap_eV": 7.4, "stable_charges": [1, -1], "further_charges_may_be_stable": true, "transition_levels": [{"charges": "+1/-1", "above_valence_band_eV": 5.33, "below_conduction_band_eV": 2.08}], "formation_energy_with_fermi_level_at_valence_band_top_eV": {"+1": -3.81, "0": 1.93, "-1": 6.84}, "formation_energy_with_fermi_level_in_mid_gap_eV": -0.11, "growth_for_these_energies": {"favours_the_defect": "most", "chemical_potentials_from_elements_at_0_K_eV": {"F": -3.91}, "in_equilibrium_with": ["elemental Zn", "solid BaGaF₅ from the Materials Project"]}, "opposite_growth": {"chemical_potentials_from_elements_at_0_K_eV": {"F": -1.09}, "in_equilibrium_with": ["F₂ gas at 1000 K and 1 bar"], "adds_to_formation_energy_eV": 2.82}, "capture_of_a_carrier": {"charge_before": -1, "captures": "hole", "zero_phonon_line_eV": 4.91, "relaxation_energy_eV": 2.23, "mean_phonon_energy_meV": 38, "huang_rhys_factor": 57.9, "classical_barrier_to_nonradiative_capture_eV": 0.81, "emission_peak_if_radiative_eV": 2.68, "emission_width_at_300_K_eV": 0.87}}, "structure": {"cell": {"a": 5.381, "b": 10.792, "c": 9.053, "beta": 94.91}, "sites": [["Ba", "4e", 0.2221, 0.1682, 0.0406], ["Zn", "4e", 0.1825, 0.5631, 0.1145], ["Ga", "4e", 0.31, 0.6204, 0.7388], ["F", "4e", 0.0152, 0.5209, 0.7254], ["F", "4e", 0.1106, 0.7329, 0.2096], ["F", "4e", 0.1509, 0.095, 0.5018], ["F", "4e", 0.2886, 0.5919, 0.5304], ["F", "4e", 0.3327, 0.6511, 0.9431], ["F", "4e", 0.4007, 0.2112, 0.7798], ["F", "4e", 0.4997, 0.5294, 0.2376]], "relaxed_in": "r²SCAN", "starting_structure": "a measured one from the Crystallography Open Database"}, "ground_state": {"method": "r²SCAN", "program": "our DFT code", "energy_above_hull_meV_per_atom": 0, "magnetic_order": "none"}, "notes_on_the_results": {"notes": ["Charges from +1 to −1 were calculated, in a supercell of 80 atoms whose images lie 10.1 Å apart. There, at one mean-value k-point, away from Γ, VASP relaxed ten defect structures with PBEsol, and then, with r²SCAN, the best at each charge that the defect held. A relaxation stops, often at its first step in the second functional, once it is predicted to gain under 4 meV more in the first or 8 meV in the second, and that gain is counted. One that runs out of steps may have up to 50 meV left. The size correction (after Kumagai and Oba) uses a static permittivity of 8.1 to 10.3 by axis. Of three sites it is on the one that is lowest at a charge of +1, by 0.01 and 0.28 eV in PBEsol. Its other charges were started only there, and on another site its levels may differ. Of the seven sites that F has, only three were calculated.", "Aligned by the mean electrostatic potential, HSE06's valence-band top lies 1.32 eV below r²SCAN's, and its conduction-band bottom 0.46 eV above r²SCAN's, whose gap is 5.62 eV with the supercell's settings. Unless it is said below, a deep level stays put while those edges move, so its depth changes by that edge's shift.", "The level (+1/−1) takes more than one electron at once (negative U), and there the charge 0 lies 0.42 eV higher.", "At a charge of +1, one F atom nearby moves 1.6 Å, to lie between two empty sites, and then has 1 Ga at 1.83 Å and 2 Ba at 2.70 Å. At a charge of −1, its nearest Ga (at first 1.91 Å away) moves about 0.4 Å inwards, and its nearest Zn (at first 2.08 Å away) moves about 0.8 Å inwards.", "At a charge of −1 the defect can capture a hole from the valence-band top, which frees 4.91 eV. The atoms then move, by 6.9 amu^½ Å in mass-weighted distance, and give 2.23 eV to phonons, so the emission peaks at 2.68 eV. Of that relaxation, 0.59 eV is the correction for the cell's size, mostly for the ions' polarisation beyond it. The motion and its forces are only those within the cell. By the forces that set off that motion, the phonons' mean energy is 38 meV, and so the Huang–Rhys factor is 58. That makes the band 0.69 eV wide at half its height in the cold, and 0.87 eV at 300 K. The two states' parabolas cross 0.81 eV up, which is the classical barrier to capture without light. Any error in HSE06's gap passes into these energies. This capture is at the level (0/−1), 4.91 eV above the valence-band top and 2.49 eV below the conduction-band bottom. That isn't among the levels above, since the state at a charge of 0 misses being stable by 0.42 eV where it comes nearest. In that state, with one unpaired electron and 48% of the atoms' spin on one Ga, its nearest Ga (at first 1.91 Å away) moves about 0.2 Å inwards, and its nearest Zn (at first 2.08 Å away) moves about 0.1 Å inwards. Stiff modes rule the phonons' mean energy, so the Huang–Rhys factor is a lower bound. The hole is taken from its band's edge, though by this method it first traps itself in this crystal, by 1.51 eV, which would lower the zero-phonon line by as much. In our tests in GaN, this method's emission peaks were 0.15 to 0.9 eV too low.", "A separate search, for the crystal's doping limits, found this defect lower, with a formation energy at the valence-band top of 6.66 eV at a charge of −1, though perhaps on another site. So a stable charge or a level may be missing or wrong here.", "F₂ is taken as no richer than at 1000 K and 1 bar, and all else is at 0 K. With the Fermi level less than 3.81 eV above the valence-band top, or less than 0.56 eV below the conduction-band bottom, its energy is below zero, so it would form until it had pushed the Fermi level back.", "Only the nearest neighbours are listed, so longer bonds may be left out. HSE06 often makes so wide a gap too narrow, by a few tenths of an eV or, in the widest, by over 2 eV, so levels may lie further from one edge or both than is given, and one just inside the true gap may be missed. The edges' error also passes into the formation energies of charged states, and of those with a shallow or localised carrier."]}, "run_times": {"this_property": ["Our DFT code, r²SCAN single point (40 atoms, 24 k-points): 7 s on 16 vCPUs (AMD EPYC 9R45).", "Our DFT code, HSE06 single point with band energies (40 atoms, 12 k-points, bands at 1 k-point): 6.2 min on 16 vCPUs (Intel Xeon).", "Our DFT code, r²SCAN single point with band energies (40 atoms, 40 k-points, bands at 4 k-points): 14 s on 16 vCPUs (AMD EPYC).", "Our DFT code, r²SCAN DFPT Γ-point phonons, permittivity and Born charges with their ground state (40 atoms, 24 k-points, further k-points of its own for the field's response): 2.0 min on 16 vCPUs (AMD EPYC).", "pydefect, finite-size charge corrections, 10 runs: 2 to 4 s each on 4 vCPUs, summing to 28 s.", "Its runs, timed or not, include those on the perfect crystal, and any on an element, but not those behind its hull of competing phases."]}}